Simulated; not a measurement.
{"formula": "LiNpNSe", "space_group": "R-3m", "property": "magnetic ground state among collinear orders", "method": {"name": "r²SCAN", "program": "dft", "known_error": "On compounds of Ce, Yb and the actinides in our tests, it told rightly whether a magnet has a net moment or is an antiferromagnet in 29 of 41, and gave moments to 30 of 43 that have no magnetic order."}, "notes": ["The moments are spins alone, and a site's is that within a sphere whose radius is about 0.4 of its atom's shortest bond.", "The values with spin–orbit coupling rest on a further run, with no atom moved and the spins started along c. All the others leave it out. A small change in an actinide's spin doesn't show that the coupling matters little.", "A partly filled 5f shell has several states in r²SCAN, and a calculation can end in one that is up to 0.1 eV per atom above the lowest, with another gap and another ranking of the magnetic orders.", "The moments on neptunium are the spins alone, without the orbital moment, which opposes the spin and is usually as large or larger. The real moments on neptunium, and their order, may be quite different, or they may vanish.", "The fillings of the 5f orbitals in these states weren't compared, so some of the difference between them may not be a coupling of the spins.", "r²SCAN puts the filled 5f levels of neptunium too high and the empty ones too low, so the real gap may be much wider than r²SCAN's.", "With spin–orbit coupling a gap in r²SCAN is usually too narrow, so it needn't be nearer the real one than the gap without."], "caution": "Some of these results are doubtful; see the notes after them.", "structure": {"cell": {"a": 3.904, "c": 31.591}, "sites": [["Li", "6c", 0, 0, 0.1938], ["Np", "6c", 0, 0, 0.378], ["N", "6c", 0, 0, 0.3054], ["Se", "6c", 0, 0, 0.1104]], "relaxed_in": "r²SCAN", "starting_structure": "a calculated one from the Alexandria database"}, "values": {"magnetic_order": "antiferromagnetic", "kind_of_order_is_decided_in_this_method": true, "net_moment_μB_per_formula_unit": 0.0, "site_moments_μB": {"Np": [2.57, -2.57], "N": [0.12, -0.12]}, "with_spin_orbit": {"sizes_of_spin_moments_μB": {"Np": 2.4}}, "without_it_on_the_same_k_points": {"sizes_of_spin_moments_μB": {"Np": 2.57}}, "list_of_orders": [{"order": "spins opposed in 1/3 of the Np–Np pairs at 3.57 Å and none at 7.66 Å", "energy_meV_per_magnetic_atom": -62}, {"order": "spins opposed in 1/3 of the Np–Np pairs at 3.57 Å and all at 7.66 Å", "energy_meV_per_magnetic_atom": -62}, {"order": "the ground state's order (spins opposed in all of the Np–Np pairs at 3.57 Å and all at 7.66 Å)", "energy_meV_per_magnetic_atom": -61}, {"order": "spins opposed in all of the Np–Np pairs at 3.57 Å and none at 7.66 Å", "energy_meV_per_magnetic_atom": -60}, {"order": "parallel spins", "energy_meV_per_magnetic_atom": 0}]}, "ground_state": {"method": "r²SCAN", "program": "dft", "energy_above_hull_meV_per_atom": 37}, "notes_on_the_results": {"notes": ["By their coarse meshes of k-points, the list's energies can be several meV off.", "Spins are opposed in all of the Np–Np pairs at 3.61 Å and in none at 3.90 Å. The spins form alternating (001) layers, 2.8 to 7.7 Å apart.", "This is the lowest state found from nine collinear starts. The list's distances and energies, per Np, are from rougher runs with fewer k-points, on the structure relaxed from parallel spins. With the two compared states relaxed and with the full k-points, this state lies 85 meV per Np below parallel spins. The order that is lowest in the list has no final run to set against this one, so the pattern of the opposed spins is in doubt. The list leaves out further states, from +18.2 up. In the list, the state at 0 is a metal."]}}